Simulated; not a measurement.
{"material": "amorphous HfO₂ on GaAs", "family": "amorphous insulators on silicon, germanium and other cubic channels", "design": {"channel": "GaAs", "host": "Hf", "guest": null, "share": 0.3, "nitrogen": 0}, "what": "band alignment of amorphous HfO₂ and GaAs(001), as the mean of 10 stacks", "method": "A stack is periodic, with two abrupt interfaces on GaAs(001), and has no native oxide, interlayer, hydrogen or fixed charge. Both of the channel's faces end in Ga. The insulator has just enough extra anions to take the electrons of the faces' cut bonds. The insulator was melted and quenched between the faces by the learned potential PET-MAD, with every mass set to 25 u, under restraints that keep the channel whole, its back bonds free of anions, the anions apart and the film unpolarised. Then r²SCAN relaxed it for up to about eight steps at one k-point, with the channel's inner planes held, and lined up the two sides by the potentials at their atoms. The insulator's edges are medians over 6 cells of the glass alone, which PET-MAD quenched and r²SCAN relaxed. They are from PBE0 with 1/ε∞ of exact exchange, in one snapshot of PET-MAD's zero-point and 300 K vibrations. The channel's edges are HSE06's at r²SCAN's lattice, with the valence edge raised as spin–orbit coupling raises r²SCAN's. The code is our DFT code, but for the channel's lattice and spin–orbit shift and the glass's ε∞, which are VASP's. The optical permittivity is from r²SCAN in VASP.", "check_against_measurements": {"summary": "This method failed its check, against internal photoemission from one group on 12 channels and photoemission from seven groups on silicon. Between channels, a change in the insulator's conduction edge over the channel's valence edge was 0.68 eV off (root mean square), where 0.5 was allowed and predicting no change gives 0.70. A change of insulator was 0.69 eV off for electrons, against 0.64, and 0.87 for holes, against 0.92. Without silica, both were about twice as far off as predicting no change. Against internal photoemission, the conduction edges of insulators other than silica lay 0.5 eV too low on silicon, on average, and 0.5 eV too high on germanium. Barriers for holes were 0.7 eV too high on average, and Al₂O₃'s and HfO₂'s on silicon 0.9 to 2.3 eV too high. Nine of the alloy channels weren't compared, SiGe among them. The channel's gap, which the barrier for electrons subtracts, is unchecked, as are the density, the permittivity and the bonds.", "properties": {}}, "caveats": ["The potential feels no long-range field, and it sets where the ions near the interface end up, and so the interface's dipole. Melting eight pairs again in r²SCAN moved their mean barriers by up to 0.7 eV, and the standard errors leave that out.", "A stack has a gap if r²SCAN gives it over 0.3 eV at its one k-point. The others are averaged in, and the mean is unsound if they are the majority.", "By our own rule, a cell is partly crystallised if its cations' strongest Bragg peak is over half a perfect crystal's. Glassy ones have 0.15 to 0.4 of it, and some lie between.", "The hybrid's gaps of these glasses can miss those of real films by about 2 eV either way. Silica's is 9.9 eV against a measured 8.9 (Afanas'ev and Stesmans, 2000)."], "percent_of_stacks_with_a_gap": 100.0, "channel_gap_ev": 1.231, "values": {"electron_barrier_ev": 2.2, "hole_barrier_ev": 2.8, "insulator_gap_ev": 6.232, "density_g_cm3": 8.912, "optical_permittivity": 4.128}, "standard_errors_of_sampling": {"electron_barrier_ev": 0.086, "hole_barrier_ev": 0.11, "insulator_gap_ev": 0.142, "density_g_cm3": 0.178, "optical_permittivity": 0.071}, "standard_deviation_between_stacks_ev": 0.201, "with_the_glass_edges_from": {"r2scan": {"electron_barrier_ev": 1.546, "hole_barrier_ev": 1.875}, "hse06": {"electron_barrier_ev": 1.95, "hole_barrier_ev": 2.579}, "dielectric_dependent_pbe0_at_rest": {"electron_barrier_ev": 2.306, "hole_barrier_ev": 2.889}}, "partly_crystallised_but_counted_with_the_rest": {"stacks": "0 of 10", "cells_of_the_glass": "0 of 6"}, "definitions": "The barrier for holes is the channel's valence edge less the insulator's, and that for electrons is the insulator's conduction edge less the channel's. By our own rule, the glass's valence edge passes over one filled level for every 20 anions, which in oxides usually puts it 0.2 to 0.7 eV under the highest, and with nitrogen can put it further. Its conduction edge passes over up to as many empty levels that are spread over fewer than ten atoms.", "run_times": ["r²SCAN and HSE06 on the channel's crystal in our DFT code (8 atoms): 46 s on 16 vCPUs (Intel Xeon).", "melt, quench and vibrations of the glass with PET-MAD, 6 runs (99 atoms): 858 to 1,550 s each on 4 vCPUs (AMD EPYC, Intel Xeon).", "r²SCAN relaxation of the glass in our DFT code, 6 runs (99 atoms): 121 to 575 s each on 16 vCPUs (AMD EPYC, Intel Xeon).", "levels of the glass in our DFT code, once with HSE06 and twice with dielectric-dependent PBE0, 6 runs (99 atoms): 457 to 883 s each on 16 vCPUs (AMD EPYC, Intel Xeon).", "melt and quench of the insulator on the channel with PET-MAD, 10 runs (226 atoms): 659 to 2,168 s each on 16 vCPUs (AMD EPYC, Intel Xeon).", "r²SCAN relaxation of the stack in our DFT code, 10 runs (226 atoms): 254 to 766 s each on 16 vCPUs (AMD EPYC, Intel Xeon)."]}